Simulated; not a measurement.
{"formula": "Ca8NiCu2", "space_group": "C2/m", "property": "orbital make-up of the electronic states", "method": {"name": "r²SCAN+rVV10, with Löwdin's projections of the states", "program": "our DFT code", "known_error": "In our tests on 61 crystals, our DFT code and VASP agreed within 0.05 eV on a centre and 1 point on a share nine times in ten, but another choice of orbitals often changes a share by 10 to 60% of itself, and typically moves a centre by 0.1 eV, or by 0.3 for an early metal's d and 0.7 for a metal's p."}, "notes": ["Our DFT code projects the states on free atoms' orbitals, made orthogonal by Löwdin's method, and our own script averages over energy, so counts and shares are approximate.", "A shell's centre is the mean energy of the middle 80% of its filled states, over all its element's atoms, and its marks are the means around their 10% and 90% points. Its count includes its share of the bonds, so a formally empty shell has one too.", "Energies are from the Fermi level, and states are counted down to −12 eV. A shell may have gaps between its marks, so its centre is a mean and needn't be a level. Weight in a distant band can pull a mark far out, and the centre too.", "Densities of states are of both spins, and are converged to about 5%, except beside narrow peaks and in dips. Those at the Fermi level are averaged over about 0.1 eV, so beside a steep edge they take in its tail.", "The empty d shell of Ca is projected on for the shares, and not for the counts.", "The d shell of Ca is wide enough to take in part of the neighbours' states, so its weight at the Fermi level can be too high."], "caution": "Some of these results are doubtful; see the notes after them.", "values": {"filled_shells": {"Ni 3d": {"electrons_per_atom": 9.2, "centre_eV": -1.67, "lower_mark_eV": -1.8, "upper_mark_eV": -1.4}, "Cu 3d": {"electrons_per_atom": 9.9, "centre_eV": -3.03, "lower_mark_eV": -3.5, "upper_mark_eV": -2.6}}, "states_at_the_fermi_level_per_eV_per_atom": 0.74, "mean_states_per_eV_per_atom_in_ranges_from_the_fermi_level": {"−1.5 to 0 eV": 0.6, "−0.3 to 0 eV": 0.66, "0 to 0.3 eV": 0.78, "0 to 1.5 eV": 1.0}, "shares_at_the_fermi_level_percent": {"Ca 3d": 55, "Ni 3d": 2, "Cu 3d": 1, "the rest": 41}, "states_at_the_fermi_level_per_eV_per_atom_of_its_element": {"Ca 3d": 0.56, "Ni 3d": 0.16, "Cu 3d": 0.049}}, "structure": {"cell": {"a": 13.298, "b": 7.4, "c": 7.441, "beta": 91.09}, "sites": [["Ca", "4i", 0.2007, 0, 0.1146], ["Ca", "4i", 0.2913, 0, 0.6104], ["Ca", "8j", 0.0416, 0.2504, 0.7506], ["Ni", "2a", 0, 0, 0], ["Cu", "4i", 0.0876, 0, 0.4514]], "relaxed_in": "r²SCAN+rVV10", "starting_structure": "a calculated one from the Alexandria database"}, "ground_state": {"method": "r²SCAN+rVV10", "program": "our DFT code", "energy_above_hull_meV_per_atom": 94, "magnetic_order": "none"}, "notes_on_the_results": {"notes": ["Within 1.5 eV of the Fermi level the density of states, per eV and atom and averaged over about 0.1 eV, is highest (1.17) at the lower end of that range. Within 1.5 eV of the Fermi level it is lowest (0.44) at −0.90 eV.", "The rest of the states lies in shells that aren't named, such as most elements' outer s, or in no orbital, as between the atoms. At the Fermi level it is so large that the named shells are a poor description. Most metals' empty p shells aren't projected on, so their neighbours' counts and shares take in part of that weight."]}, "run_times": {"this_property": ["Our DFT code, r²SCAN+rVV10 single point with density of states, 2 runs (11 atoms, 180 k-points, 900-point k-mesh for the density of states): 55 s to 1.7 min each on 16 vCPUs.", "Of these, the runs added for the analysis of the shells (methods run: r²SCAN+rVV10) used 15 vCPU-minutes.", "Of these, the runs added for the analysis of the Fermi level (methods run: r²SCAN+rVV10) used 27 vCPU-minutes.", "A calculation may also rest on runs that weren't added for it."]}}